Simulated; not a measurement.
{"formula": "C10H19N2O5P", "space_group": "P-1", "property": "effective masses", "method": {"name": "r²SCAN+rVV10 without spin–orbit coupling or phonons, as the bare bands' conductivity masses, averaged over each edge's carriers at 300 K", "program": "The DFT code and BoltzTraP2 26.3.1"}, "notes": ["A carrier's mass is the harmonic mean over directions.", "The distance to the next band is the least at one k-point, among the states within 0.1 eV of the edge.", "A density-of-states mass gives the effective density of states at 300 K, and can lie under the conductivity mass where a band isn't parabolic.", "Values are capped at 50 mₑ. A heavier mass is only rough, and the interpolation's noise can make it far too light.", "Coordinates of k are in the reciprocal axes of the conventional cell.", "The remaining notes are on the crystal's structure and ground state.", "In a crystal of molecules, the gap in r²SCAN+rVV10 was typically 35 to 45% narrower than by G₀W₀ in our tests."], "caution": "The crystal's structure or ground state is in some doubt; see the notes after the results.", "values": {"electron_mass_mₑ": 43, "electron_masses_by_direction_mₑ": {"at 17° from [10−1]": 30, "at 17° from the normal to the bc plane": 38, "at 18° from b": "over 50"}, "electron_density_of_states_mass_mₑ": 11, "effective_density_of_conduction_states_at_300_K_per_cm3": 9.4e+20, "conduction_bottom_at": "zone-boundary point k = (0, 0, 0.5)", "distance_to_the_next_conduction_band_eV": 0.13, "hole_mass_mₑ": 11, "hole_masses_by_direction_mₑ": {"at 5° from a": 5.0, "at 15° from the normal to the ac plane": 20, "at 2° from the normal to the ab plane": 41}, "hole_density_of_states_mass_mₑ": 7.2, "effective_density_of_valence_states_at_300_K_per_cm3": 4.8e+20, "valence_top_at": "zone-boundary point k = (0, 0.5, 0)", "distance_to_the_next_valence_band_eV": 0.02}, "structure": {"cell": {"a": 8.541, "b": 8.64, "c": 9.602, "alpha": 98.88, "beta": 103.17, "gamma": 113.9}, "sites": [["C", "2i", 0.048, 0.1902, 0.4011], ["C", "2i", 0.0802, 0.7304, 0.6228], ["C", "2i", 0.1819, 0.2699, 0.5575], ["C", "2i", 0.1864, 0.0966, 0.2304], ["C", "2i", 0.2766, 0.8865, 0.228], ["C", "2i", 0.275, 0.938, 0.0837], ["C", "2i", 0.2394, 0.7997, 0.5682], ["C", "2i", 0.2667, 0.8392, 0.7326], ["C", "2i", 0.347, 0.4438, 0.5997], ["C", "2i", 0.3655, 0.2772, 0.5952], ["H", "2i", 0.0319, 0.9514, 0.6157], ["H", "2i", 0.0089, 0.5077, 0.8696], ["H", "2i", 0.0179, 0.5904, 0.614], ["H", "2i", 0.1154, 0.2479, 0.6414], ["H", "2i", 0.1397, 0.3052, 0.2295], ["H", "2i", 0.21, 0.7464, 0.216], ["H", "2i", 0.161, 0.8381, -0.0113], ["H", "2i", 0.2617, 0.1833, 0.0532], ["H", "2i", 0.2544, 0.9067, 0.5181], ["H", "2i", 0.3011, 0.9731, 0.7896], ["H", "2i", 0.375, 0.5041, 0.5116], ["H", "2i", 0.2801, 0.7066, 0.5194], ["H", "2i", 0.385, 0.5343, 0.7072], ["H", "2i", 0.3243, 0.7722, 0.7978], ["H", "2i", 0.4128, 0.9491, 0.3083], ["H", "2i", 0.4069, 0.2317, 0.5051], ["H", "2i", 0.4003, 0.9648, 0.06], ["H", "2i", 0.4178, 0.2549, 0.6997], ["H", "2i", 0.5212, 0.6526, 0.0474], ["P", "2i", 0.2326, 0.4658, -0.0086], ["O", "2i", 0.1443, 0.443, 0.1123], ["O", "2i", 0.0993, 0.4679, 0.8492], ["O", "2i", 0.1734, 0.9644, 0.2885], ["O", "2i", 0.2884, 0.3252, 0.9465], ["O", "2i", 0.4021, 0.6539, 0.0426], ["N", "2i", 0.1343, 0.2097, 0.2841], ["N", "2i", 0.2551, 0.0984, 0.1199]], "relaxed_in": "r²SCAN+rVV10", "starting_structure": "a measured one from the Crystallography Open Database"}, "ground_state": {"method": "r²SCAN+rVV10", "program": "dft", "energy_above_hull_meV_per_atom": 175, "magnetic_order": "none"}, "notes_on_the_results": {"notes": ["Electrons, whose edge lies at the zone-boundary point k = (0, 0, 0.5): 30.2 mₑ at 17° from [10−1], 38.1 at 17° from the normal to the bc plane and 89 at 18° from b, with a harmonic mean of 42.5. Their density-of-states mass, with all bands and valleys, is 11.2 mₑ. At the edge's own wavevector, the next band lies 0.21 eV higher. Among the states within 0.1 eV of the edge, that vertical distance falls to about 0.13 eV.", "The remaining notes are on the crystal's structure and ground state.", "The crystal's relaxation moved far from the starting structure.", "Its volume ends 10% smaller than in the measured structure from which it began. The calculation leaves out thermal and zero-point expansion."], "on_the_method": {"known_error": "We have no test on crystals of molecules or on bands as narrow as its electrons' and holes', whose masses depend strongly on the functional, and whose real carriers often hop as small polarons."}}, "run_times": {"this_property": ["r²SCAN+rVV10 single point with band energies, 4 runs (74 atoms, 18 k-points): from 19 s (bands at 50 k-points) to 61 s (bands at 320 k-points) on 16 vCPUs (AMD EPYC), summing to 2.6 min.", "BoltzTraP2, band interpolation and Boltzmann transport (74 atoms, 9 bands, 188 irreducible k-points): 3 s on 4 vCPUs (AMD EPYC).", "Together these used 42 vCPU-minutes."]}}